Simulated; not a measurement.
{"defect": "a vacancy of N", "passivant": "2 H", "place": "6.2 Å into the GaN from interface 2, the N face, (000-1), of GaN under Al₂O₃", "stack": "Al₂O₃ on GaN(0001)", "series": ["the passivants of one N vacancy (at N64, a vacancy of N) in a stack of Al₂O₃ on GaN(0001), by the passivant", "2 H at the N vacancy of GaN in a stack of Al₂O₃ on GaN(0001), by its depth at interface 1, the Ga face, (0001), of GaN under Al₂O₃"], "model": "The clean cell has 285 atoms and is 11.5 × 11.5 Å in the plane. It repeats 13 Å of GaN and 11 Å of amorphous Al₂O₃, with no vacuum. The cell is a periodic stack of 13 Å of GaN(0001), at its own r²SCAN lattice in the plane, and 11 Å of amorphous Al₂O₃, of about 3.2 g/cm³. The channel's two faces have 14 Ga–O, 12 N–Al, 3 N–H and 1 Ga–H bonds. The film has just enough oxygen to close every shell. The learned potentials NEP89 and PET-MAD melted the film and cooled it over about 110 ps, with restraints that kept the faces' chosen bonds, the layers and a small dipole, and hindered its crystallising. It was chosen from several such quenches for a clean gap and a weak field in the channel, in r²SCAN. r²SCAN made and undid 24 defects in it, to let it settle, and relaxed its atoms and its period. A real interface has many local structures, and this is only one model. The disorder of so small a cell leaves a built-in field of about 0.9 V/nm in the film, in HSE06, which shifts its levels with depth. The Al₂O₃ has partly ordered, following the crystal, with its O in five planes, so it is no true glass, though its band edges are taken as the glass's.", "method": "Plane-wave PAW DFT in our DFT code, with waves that fade out about a cutoff of 510 eV and end at 561, the one k-point (¼, ¼, ¼) and 0.01 eV of Gaussian smearing. The meta-GGA r²SCAN and the screened hybrid HSE06 each relaxed all the atoms, at a fixed lattice. The learned potential PET-MAD, which knows no charge, relaxed 86 starts of the bare defect and 64 with the passivant, and proposed their forms. Rough neutral single points, and then the relaxed states' orbitals, suggested which charges could be stable with the Fermi level between about -0.2 and 3.5 eV on HSE06's scale below. No charge past ±4 was tried, nor past ±2 in a cell that differs from the clean one only by an O atom or an added H. This case is an exception, as its search went on to +5. r²SCAN relaxed the likeliest forms, and any that were built by rule, with the charge +3, +2, +1, 0, −1, −2, −3 or −4 when bare and +5, +3, +2, +1, 0, −1 or −2 with the passivant. In each charge that the bare defect or the passivated one held, it also relaxed any new form among the lowest two that another learned potential found from those forms and 32 or more distortions. For the bare and the passivated defect that search had two rounds, whose starts and forms are counted together, repeats included. The second had more and other distortions, and handed up to twice as many forms to r²SCAN. HSE06 relaxed the lowest of them, and further starts. Each charge's lowest state was then solved again with a free spin and a search for lower electronic states. A charge counts only if it stays at the defect, and its periodic images are removed by this study's own solution of Komsa and Pasquarello's model for layered dielectrics. The single points are only of the charges that HSE06 holds. So small a cell can't show a shallow level. A layer's band edges are calculated apart, in the same functional on a k-mesh, and lined up by the potential at its inner atoms. They are the bulk material's, and lack a thin layer's confinement, though a monolayer's are those of the lone sheet. A crystal's have r²SCAN's shift from spin–orbit coupling, which nothing else has, and a glass's lie in the tails of its bands. No energy has vibrations or temperature.", "known_errors": "Against 10 measured activation energies of H₂'s reaction with dangling bonds and of the H's loss, with zero-point terms, HSE06 was 0.35 eV off on average (16% of their size). That missed our marks, but beat predicting no change between like cases. The others' mean misses were: HISS 0.36 eV (17%), r²SCAN 0.39 eV (18%). At the Si and Ge of a channel, its barriers counted from H₂ in the gas were on average 0.33 eV too low (21%), and its energies to free an H atom 0.48 eV too high (18%). Some of the measured barriers count from H₂ dissolved in the oxide, which could move that first error by 0.1 eV (6%) either way. Those are all in Si, SiGe, SiC or SiO₂, and no other material's, passivant's or step's energy was checked. r²SCAN's anharmonic X–H stretches were on average 2.6% from 12 measured ones, some of them on free surfaces. That failed our check, as it did no better between like cases than predicting no change. Against 10 measured levels of dangling bonds at Si and SiC under SiO₂, HSE06 was 0.58 eV off on average (28% of the gap). That failed our check, as it did no better between like cases than predicting no change. On Si its +1/0 levels were on average 0.31 eV too low (28%), and its 0/−1 levels 0.13 eV too high (12%). On SiC those of a C adatom over a second-layer C, which may not be the measured centre, were 2.01 eV too high (62%). On the hollow site, which was tried afterwards, its +1/0 level was 0.43 eV too low (13%), and its 0/−1 level 0.92 eV too high (28%). Against 46 measured levels of main-group defects in bulk crystals, placed in the middle of such stacks' channels, HSE06 gave a value for 43, and was 0.13 eV off on average (7% of the gap). That missed our marks, but beat predicting no change between like cases. Against 24 measured levels of transition metals placed likewise, HSE06 was 0.18 eV off on average (13% of the gap). That passed our check. Against 9 measured levels in insulators, which are less surely assigned, HSE06 gave a value for 7, and was 0.54 eV off on average (8% of the insulator's calculated gap), mostly too low. That missed our marks, but beat predicting no change between like cases. Against 36 measured valence offsets at insulators, HSE06 was 0.73 eV off on average (36% of their size), mostly too low. That missed our marks, but beat predicting no change between like cases. HSE06's isotropic hyperfine couplings were a median of 22% from 9 measured ones. That missed our marks, but beat predicting no change between like cases. This stack's HSE06 barrier for holes from GaN into amorphous Al₂O₃, at its (0001) face, is 0.65 eV (60%) under the median of 5 laboratories' measurements, which span 1.4 eV. This stack's HSE06 barrier for holes from GaN into amorphous Al₂O₃, at its (000-1) face, is 0.56 eV (28%) under one laboratory's measurement. This stack's HSE06 barrier for electrons from GaN into amorphous Al₂O₃, at its (0001) face, is 0.40 eV (18%) under one laboratory's measurement. A 4×4 k-mesh moved r²SCAN's formation energies of seven defects by up to 0.03 eV (about 1%) in a stack on Si that is 12 Å wide, and a Si vacancy's by 0.18 eV (about 5%) in one of 11 Å. The search for forms had one round unless the method says two, and it can miss a lower one, above all in a glass. After one round, a harder search put some charge over 0.1 eV lower in r²SCAN in 18 of 70 random defects, by 0.55 eV on average (19% of those formation energies) and up to 1.3. After two, a third round did so in 8 of 50 others, by 0.47 eV on average (23% of those formation energies) and up to 1.0. A state with fewer than two unpaired electrons had our DFT code's light search for lower electronic states, and its standard one lowered none of 180 such states. In 139 defects, VASP's r²SCAN levels on the same structures differed by 0.02 eV on average (0.8% of the first layer's HSE06 gap). In 73 cases drawn at random, a wider search from another seed found a passivated form over 0.1 eV lower in r²SCAN for 21, by up to 3.44 eV (74% of its binding energy). In 69 cases, VASP's r²SCAN binding energy on the same structures differed by 0.03 eV on average (0.5%).", "notes": ["In HSE06's charge +3 the passivant has left the defect's own atoms, and bonds to N98.", "The lone interstitial: In HSE06's charge +1 it brings the new bonds N14–Ga59 and N74–H286. In HSE06's charge −1 it brings the new bonds Ga46–H286, Ga48–H286 and Ga58–H286.", "With the passivant: In charge +3 the atoms ended in different forms in HSE06 and r²SCAN, so part of their difference is one of structure.", "With the passivant: At a level outside the gap of GaN, one of the two charges would in time give its carrier to those bands. It stays at the defect here, since this thin cell's gap is wider or its own atoms hold it."], "conventions": "Edges, levels and orbitals count from each functional's own valence edge of GaN, where that layer comes nearest to the bare defect, though a lone interstitial inside that layer counts from the edge at its own place. A built-in field makes that edge vary with depth, which moves any energy that changes the charge. A binding energy is what it takes to remove the passivant, and a reaction energy is negative where passivation gives energy off. An energy at an edge or at mid-gap has the Fermi level there in GaN, and each defect in its lowest held charge. Atoms keep their numbers in the clean stack, added ones follow those, and z runs across the layers. Each near atom is at its periodic image nearest the defect, so a bond may cross the cell's edge. An IAO charge is an atom's charge in our DFT code's intrinsic atomic orbitals.", "band_edges_eV": {"HSE06": {"GaN": {"valence": 0.0, "conduction": 3.21}, "amorphous Al₂O₃": {"valence": -1.5, "conduction": 3.94}}, "HISS": {"GaN": {"valence": 0.0, "conduction": 4.06}, "amorphous Al₂O₃": {"valence": -1.75, "conduction": 4.76}}, "TASK": {"GaN": {"valence": 0.0, "conduction": 3.11}, "amorphous Al₂O₃": {"valence": -1.33, "conduction": 4.78}}, "r²SCAN": {"GaN": {"valence": 0.0, "conduction": 2.36}, "amorphous Al₂O₃": {"valence": -1.21, "conduction": 3.16}}, "G₀W₀ from HSE06, in the bulk crystal, on HSE06's scale, with no like correction to the defect's levels": {"known_error": "G₀W₀'s edges aren't shown to be better than the hybrids'. It has no vertex terms or vibrations, its gap of Si is 1.41 eV, or 26% over the 1.12 measured at room temperature, and a start from r²SCAN made seven crystals' gaps 6 to 15% narrower.", "GaN": {"valence": -0.8, "conduction": 3.11}}}, "binding_energy_eV": {"against 2 free H atoms": {"with both in charge +3": {"HSE06": 5.12, "HISS": 5.2, "r²SCAN": 5.2}, "with both in charge +2": {"HSE06": 3.82, "HISS": 3.88, "r²SCAN": 4.02}, "with both in charge +1": {"HSE06": 4.18, "HISS": 4.39, "r²SCAN": 4.43}, "with both in charge 0": {"HSE06": 3.84, "HISS": 4.03, "r²SCAN": 4.06}, "with both in charge −1": {"HSE06": 3.9, "HISS": 4.09, "r²SCAN": 4.12}, "at the valence edge": {"HSE06": 5.12, "HISS": 5.2, "r²SCAN": 4.89}, "at mid-gap": {"HSE06": 4.18, "HISS": 4.39, "r²SCAN": 4.43}, "at the conduction edge": {"HSE06": 3.9, "HISS": 4.09, "r²SCAN": 4.41}}, "against 2 separate atoms of interstitial H, as found at one place 5.1 Å into the GaN": {"at the valence edge, where HSE06 gives that the charge +1": {"HSE06": -1.0}, "at mid-gap, where HSE06 gives that the charge +1": {"HSE06": 1.27, "r²SCAN": 1.75}, "at the conduction edge, where HSE06 gives that the charge −1": {"HSE06": 2.83, "r²SCAN": 3.64}}}, "reaction_energy_at_mid-gap_eV": {"exchanging atoms with H₂ molecules": {"HSE06": 0.35, "HISS": 0.14, "r²SCAN": 0.23}}, "effect on the gap of GaN": {"bare, it has a deep level in the gap; with the passivant, it has a deep level in the gap": ["HSE06", "HISS", "TASK", "r²SCAN"]}, "lowest_held_charges_as_the_Fermi_level_rises_through_that_gap": {"bare": {"HSE06": ["+3", "+1", "0", "−1"], "HISS": ["+3", "+1", "0", "−1"], "TASK": ["+1", "0", "−1"], "r²SCAN": ["+1", "0"]}, "passivated": {"HSE06": ["+3", "+1", "−1"], "HISS": ["+3", "+1", "−1"], "TASK": ["+3", "+1", "−1"], "r²SCAN": ["+3", "+1"]}}, "charge_transition_levels_eV": {"bare": {"+3/+2, which are never the lowest together in HSE06": {"HSE06": 0.43, "HISS": 0.81, "TASK": -0.08, "r²SCAN": -0.15}, "+3/+1": {"HSE06": 0.39, "HISS": 0.79}, "+2/+1, which are never the lowest together in HSE06": {"HSE06": 0.35, "HISS": 0.76, "TASK": -0.24, "r²SCAN": -0.17}, "+1/0": {"HSE06": 3.01, "HISS": 3.52, "TASK": 2.57, "r²SCAN": 2.34}, "0/−1": {"HSE06": 3.11, "HISS": 3.61, "TASK": 2.66, "r²SCAN": 2.52}}, "passivated": {"+3/+2, which are never the lowest together in HSE06": {"HSE06": 1.73, "HISS": 2.13, "TASK": 1.31, "r²SCAN": 1.04}, "+3/+1": {"HSE06": 0.86, "HISS": 1.19, "TASK": 0.29, "r²SCAN": 0.23}, "+2/+1, which are never the lowest together in HSE06": {"HSE06": 0.0, "HISS": 0.26, "TASK": -0.73, "r²SCAN": -0.58}, "+1/0, which are never the lowest together in HSE06": {"HSE06": 3.35, "HISS": 3.88, "TASK": 3.09, "r²SCAN": 2.72}, "+1/−1": {"HSE06": 3.2, "HISS": 3.71, "TASK": 2.82, "r²SCAN": 2.59}, "0/−1, which are never the lowest together in HSE06": {"HSE06": 3.04, "HISS": 3.55, "TASK": 2.55, "r²SCAN": 2.46}}}, "agreement_of_the_functionals": {"spread_of_the_binding_energy_at_mid-gap": "0.25 eV, or 6% of HSE06's binding energy", "all_give_the_reaction_with_the_elements_one_sign": true}, "bare_at_mid-gap_in_HSE06": [{"charge": "+1", "net_spin_moment_mu_B": 0, "atoms": [{"atom": "Ga82", "bonds_angstrom": {"N69": 1.93, "N97": 1.931, "N68": 1.933}, "bond_angles_degrees": [109.2, 109.9, 111.0], "iao_charge": 0.69, "iao_charge_in_the_clean_stack": 0.86}, {"atom": "Ga78", "bonds_angstrom": {"N73": 1.924, "N63": 1.93, "N93": 1.944}, "bond_angles_degrees": [110.1, 110.4, 111.5], "iao_charge": 0.7, "iao_charge_in_the_clean_stack": 0.85}, {"atom": "Ga79", "bonds_angstrom": {"N74": 1.924, "N65": 1.926, "N94": 1.929}, "bond_angles_degrees": [110.6, 110.8, 111.0], "iao_charge": 0.71, "iao_charge_in_the_clean_stack": 0.86}, {"atom": "Ga49", "bonds_angstrom": {"N37": 1.923, "N34": 1.924, "N33": 1.925}, "bond_angles_degrees": [110.9, 111.2, 111.5], "iao_charge": 0.71, "iao_charge_in_the_clean_stack": 0.86}], "distances_across_the_defect_angstrom": {"Ga82–Ga49": 3.17, "Ga82–Ga79": 3.21, "Ga82–Ga78": 3.23, "Ga79–Ga49": 3.23, "Ga78–Ga49": 3.24, "Ga78–Ga79": 3.24}, "largest_move_of_a_host_atom_angstrom": {"within 5 Å": 0.03, "beyond": 0.03}, "localised_orbitals": [{"eV": -0.25, "spin": "both", "filling": 1.0, "share_on_the_near_atoms": 0.75, "largest_shares": {"Ga82": 0.11, "Ga49": 0.1, "Ga78": 0.1, "Ga79": 0.1}}, {"eV": 3.48, "spin": "both", "filling": 0.0, "share_on_the_near_atoms": 0.59, "largest_shares": {"Ga78": 0.17, "Ga82": 0.08, "Ga49": 0.07, "Ga79": 0.04}}, {"eV": 3.62, "spin": "both", "filling": 0.0, "share_on_the_near_atoms": 0.68, "largest_shares": {"Ga49": 0.2, "Ga79": 0.1, "Ga82": 0.07, "N33": 0.06}}, {"eV": 3.72, "spin": "both", "filling": 0.0, "share_on_the_near_atoms": 0.74, "largest_shares": {"Ga79": 0.2, "Ga82": 0.13, "Ga78": 0.09, "Ga49": 0.05}}], "included_correction_for_periodic_images_eV": 0.11}], "passivated_in_HSE06": [{"charge": "+3", "net_spin_moment_mu_B": 0, "atoms": [{"atom": "H286", "bonds_angstrom": {"N98": 1.031}, "iao_charge": 0.3}, {"atom": "H287", "bonds_angstrom": {}, "iao_charge": -0.17}, {"atom": "Ga82", "bonds_angstrom": {"N68": 1.892, "N69": 1.9, "N97": 1.908}, "bond_angles_degrees": [113.4, 114.0, 114.7], "iao_charge": 0.81, "iao_charge_in_the_clean_stack": 0.86}, {"atom": "Ga78", "bonds_angstrom": {"N73": 1.885, "N63": 1.892, "N93": 1.905}, "bond_angles_degrees": [114.0, 115.3, 116.1], "iao_charge": 0.84, "iao_charge_in_the_clean_stack": 0.85}, {"atom": "Ga79", "bonds_angstrom": {"N74": 1.886, "N65": 1.9, "N94": 1.911}, "bond_angles_degrees": [114.2, 114.8, 114.9], "iao_charge": 0.82, "iao_charge_in_the_clean_stack": 0.86}, {"atom": "Ga49", "bonds_angstrom": {"N37": 1.872, "N33": 1.873, "N34": 1.874}, "bond_angles_degrees": [117.4, 117.7, 118.2], "iao_charge": 0.88, "iao_charge_in_the_clean_stack": 0.86}], "distances_across_the_defect_angstrom": {"Ga82–Ga79": 3.47, "Ga82–Ga78": 3.51, "Ga78–Ga79": 3.52, "Ga82–Ga49": 3.57, "Ga79–Ga49": 3.63, "Ga78–Ga49": 3.66}, "new_bonds_angstrom": {"N98–H286": 1.03}, "largest_move_of_a_host_atom_angstrom": {"within 5 Å": 0.36, "beyond": 0.17}, "localised_orbitals": [{"eV": 2.86, "spin": "both", "filling": 0.0, "share_on_the_near_atoms": 0.57, "largest_shares": {"H287": 0.13, "Ga78": 0.12, "Ga82": 0.08, "N73": 0.04}}, {"eV": 3.03, "spin": "both", "filling": 0.0, "share_on_the_near_atoms": 0.78, "largest_shares": {"H287": 0.19, "Ga79": 0.19, "Ga82": 0.07, "N74": 0.05}}, {"eV": 3.23, "spin": "both", "filling": 0.0, "share_on_the_near_atoms": 0.61, "largest_shares": {"Ga49": 0.18, "N34": 0.06, "N33": 0.04}}], "included_correction_for_periodic_images_eV": 0.89}, {"charge": "+2", "net_spin_moment_mu_B": 1, "atoms": [{"atom": "H286", "bonds_angstrom": {"N97": 1.011}, "iao_charge": 0.24}, {"atom": "H287", "bonds_angstrom": {"Ga78": 1.792, "Ga79": 1.813}, "bond_angles_degrees": [137.7], "iao_charge": -0.14}, {"atom": "Ga82", "bonds_angstrom": {"N68": 1.883, "N69": 1.889, "N37": 2.293, "Ga49": 2.643}, "bond_angles_degrees": [45.8, 94.1, 94.4, 113.4, 113.7, 121.2], "iao_charge": 0.61, "iao_charge_in_the_clean_stack": 0.86}, {"atom": "Ga78", "bonds_angstrom": {"H287": 1.792, "N73": 1.904, "N93": 1.92, "N63": 1.931}, "bond_angles_degrees": [98.1, 99.6, 110.6, 114.1, 115.9, 117.4], "iao_charge": 0.79, "iao_charge_in_the_clean_stack": 0.85}, {"atom": "Ga79", "bonds_angstrom": {"H287": 1.813, "N74": 1.903, "N94": 1.906, "N65": 1.925}, "bond_angles_degrees": [97.5, 98.9, 112.1, 113.1, 116.0, 118.1], "iao_charge": 0.8, "iao_charge_in_the_clean_stack": 0.86}, {"atom": "Ga49", "bonds_angstrom": {"N34": 1.887, "N33": 1.887, "N37": 1.947, "Ga82": 2.643}, "bond_angles_degrees": [57.6, 115.0, 116.4, 117.1, 118.5, 119.9], "iao_charge": 0.77, "iao_charge_in_the_clean_stack": 0.86}, {"atom": "N97", "bonds_angstrom": {"H286": 1.011, "Ga109": 1.952, "Ga113": 1.961, "Ga114": 1.969}, "bond_angles_degrees": [103.2, 103.3, 108.8, 112.8, 113.7, 113.7], "iao_charge": -0.79, "iao_charge_in_the_clean_stack": -0.86}], "distances_across_the_defect_angstrom": {"Ga82–Ga49": 2.64, "Ga78–Ga79": 3.36, "Ga82–Ga79": 3.52, "Ga82–Ga78": 3.53, "Ga79–Ga49": 3.58, "Ga78–Ga49": 3.58}, "new_bonds_angstrom": {"N37–Ga82": 2.29, "Ga49–Ga82": 2.64, "Ga78–H287": 1.79, "Ga79–H287": 1.81, "N97–H286": 1.01}, "broken_bonds_angstrom": {"Ga82–N97": 3.05}, "largest_move_of_a_host_atom_angstrom": {"within 5 Å": 0.91, "beyond": 0.11}, "hirshfeld_spins": {"Ga82": 0.28, "Ga49": 0.13, "N37": 0.12, "H287": 0.06}, "hyperfine_couplings_MHz": [{"atom": "Ga82", "isotope": "Ga-69", "isotropic": 1781.8, "principal_values": [1701.1, 1702.2, 1942.2]}, {"atom": "Ga49", "isotope": "Ga-69", "isotropic": 122.2, "principal_values": [81.9, 83.5, 201.1]}, {"atom": "H287", "isotope": "H-1", "isotropic": 125.1, "principal_values": [116.6, 121.0, 137.7]}, {"atom": "Ga78", "isotope": "Ga-69", "isotropic": 72.3, "principal_values": [62.7, 63.3, 90.8]}], "localised_orbitals": [{"eV": 0.34, "spin": "up", "filling": 1.0, "share_on_the_near_atoms": 0.73, "largest_shares": {"Ga82": 0.23, "H287": 0.13, "N37": 0.11, "Ga49": 0.1}}, {"eV": 1.85, "spin": "down", "filling": 0.0, "share_on_the_near_atoms": 0.74, "largest_shares": {"Ga82": 0.24, "H287": 0.13, "Ga49": 0.12, "N37": 0.1}}, {"eV": 3.15, "spin": "up", "filling": 0.0, "share_on_the_near_atoms": 0.71, "largest_shares": {"Ga49": 0.12, "Ga82": 0.11, "H286": 0.1, "H287": 0.1}}, {"eV": 3.31, "spin": "up", "filling": 0.0, "share_on_the_near_atoms": 0.72, "largest_shares": {"H287": 0.15, "Ga79": 0.1, "Ga78": 0.1, "Ga82": 0.05}}], "included_correction_for_periodic_images_eV": 0.4}, {"charge": "+1", "net_spin_moment_mu_B": 0, "atoms": [{"atom": "H286", "bonds_angstrom": {"Ga49": 1.705, "Ga82": 1.716}, "bond_angles_degrees": [147.7], "iao_charge": -0.18}, {"atom": "H287", "bonds_angstrom": {"Ga78": 1.699, "Ga79": 1.727}, "bond_angles_degrees": [157.8], "iao_charge": -0.18}, {"atom": "Ga82", "bonds_angstrom": {"H286": 1.716, "N69": 1.906, "N68": 1.908, "N97": 1.935}, "bond_angles_degrees": [96.3, 97.1, 111.5, 111.7, 117.0, 122.4], "iao_charge": 0.8, "iao_charge_in_the_clean_stack": 0.86}, {"atom": "Ga78", "bonds_angstrom": {"H287": 1.699, "N73": 1.905, "N93": 1.926, "N63": 1.936}, "bond_angles_degrees": [93.4, 94.8, 110.7, 113.1, 117.1, 126.5], "iao_charge": 0.8, "iao_charge_in_the_clean_stack": 0.85}, {"atom": "Ga79", "bonds_angstrom": {"H287": 1.727, "N74": 1.904, "N94": 1.909, "N65": 1.932}, "bond_angles_degrees": [92.7, 93.9, 112.1, 112.1, 117.1, 127.5], "iao_charge": 0.81, "iao_charge_in_the_clean_stack": 0.86}, {"atom": "Ga49", "bonds_angstrom": {"H286": 1.705, "N37": 1.905, "N34": 1.917, "N33": 1.92}, "bond_angles_degrees": [88.2, 110.0, 111.1, 113.9, 115.8, 116.3], "iao_charge": 0.81, "iao_charge_in_the_clean_stack": 0.86}], "distances_across_the_defect_angstrom": {"Ga82–Ga49": 3.29, "Ga78–Ga79": 3.36, "Ga82–Ga79": 3.5, "Ga82–Ga78": 3.53, "Ga79–Ga49": 3.56, "Ga78–Ga49": 3.57}, "new_bonds_angstrom": {"Ga49–H286": 1.71, "Ga78–H287": 1.7, "Ga79–H287": 1.73, "Ga82–H286": 1.72}, "largest_move_of_a_host_atom_angstrom": {"within 5 Å": 0.23, "beyond": 0.06}, "localised_orbitals": [{"eV": 3.64, "spin": "both", "filling": 0.0, "share_on_the_near_atoms": 0.38, "largest_shares": {"H286": 0.05, "H287": 0.04, "Ga79": 0.04, "Ga78": 0.04}}, {"eV": 3.83, "spin": "both", "filling": 0.0, "share_on_the_near_atoms": 0.69, "largest_shares": {"H286": 0.1, "H287": 0.09, "Ga82": 0.07, "Ga78": 0.07}}, {"eV": 3.99, "spin": "both", "filling": 0.0, "share_on_the_near_atoms": 0.47, "largest_shares": {"H286": 0.06, "H287": 0.06, "Ga79": 0.05, "Ga82": 0.04}}], "included_correction_for_periodic_images_eV": 0.11, "near_atoms_angstrom": {"H286": [0.68, 0.36, -0.52], "H287": [-0.72, -0.1, 0.6], "Ga78": [-0.53, -1.78, 0.77], "Ga49": [0.18, -2.14], "Ga82": [1.96, 0.71, 0.56], "Ga79": [-1.46, 1.45, 0.76], "N63": [0.87, -2.87, 0.0], "N33": [-0.38, -1.61, -2.58], "N97": [1.75, 0.65, 2.48], "N73": [-2.22, -2.21, 0.0], "N34": [-1.24, 1.41, -2.56], "N93": [-0.44, -1.69, 2.69], "N68": [3.17, -0.63, -0.06], "N74": [-3.11, 0.89, 0.0], "N65": [-0.85, 3.13, 0.02], "Ga109": [0.01, 0.13, 3.24], "N94": [-1.32, 1.42, 2.67], "N69": [2.26, 2.49, -0.05], "N37": [1.91, 0.69, -2.69], "Ga89": [-3.52, -0.91, 0.64], "Ga53": [3.17, -0.63, -2.03]}}, {"charge": "0", "net_spin_moment_mu_B": 1, "atoms": [{"atom": "H286", "bonds_angstrom": {"Ga49": 1.625, "Ga82": 1.78}, "bond_angles_degrees": [142.4], "iao_charge": -0.14}, {"atom": "H287", "bonds_angstrom": {"Ga78": 1.64, "Ga79": 1.71}, "bond_angles_degrees": [162.7], "iao_charge": -0.15}, {"atom": "Ga82", "bonds_angstrom": {"H286": 1.78, "N69": 1.928, "N97": 1.965, "N68": 1.982}, "bond_angles_degrees": [86.1, 106.4, 109.1, 110.4, 112.5, 128.2], "iao_charge": 0.67, "iao_charge_in_the_clean_stack": 0.86}, {"atom": "Ga78", "bonds_angstrom": {"H287": 1.64, "N73": 1.921, "N63": 1.945, "N93": 1.969}, "bond_angles_degrees": [92.7, 96.1, 111.0, 111.6, 115.2, 129.0], "iao_charge": 0.72, "iao_charge_in_the_clean_stack": 0.85}, {"atom": "Ga79", "bonds_angstrom": {"H287": 1.71, "N94": 1.937, "N65": 1.956, "N74": 1.975}, "bond_angles_degrees": [89.9, 95.9, 107.5, 110.7, 113.6, 136.3], "iao_charge": 0.68, "iao_charge_in_the_clean_stack": 0.86}, {"atom": "Ga49", "bonds_angstrom": {"H286": 1.625, "N37": 1.929, "N33": 1.931, "N34": 1.939}, "bond_angles_degrees": [90.8, 107.7, 110.2, 111.4, 117.1, 118.7], "iao_charge": 0.74, "iao_charge_in_the_clean_stack": 0.86}], "distances_across_the_defect_angstrom": {"Ga82–Ga79": 3.16, "Ga82–Ga49": 3.22, "Ga78–Ga79": 3.31, "Ga82–Ga78": 3.44, "Ga78–Ga49": 3.44, "Ga79–Ga49": 3.48}, "new_bonds_angstrom": {"Ga49–H286": 1.63, "Ga78–H287": 1.64, "Ga79–H287": 1.71, "Ga82–H286": 1.78}, "largest_move_of_a_host_atom_angstrom": {"within 5 Å": 0.2, "beyond": 0.06}, "hirshfeld_spins": {"Ga82": 0.17, "Ga78": 0.09, "Ga49": 0.06}, "hyperfine_couplings_MHz": [{"atom": "Ga82", "isotope": "Ga-69", "isotropic": 974.9, "principal_values": [931.4, 935.0, 1058.4]}, {"atom": "Ga79", "isotope": "Ga-69", "isotropic": 818.4, "principal_values": [777.8, 780.9, 896.6]}, {"atom": "Ga78", "isotope": "Ga-69", "isotropic": 574.4, "principal_values": [545.6, 546.6, 631.1]}, {"atom": "Ga49", "isotope": "Ga-69", "isotropic": 257.2, "principal_values": [242.4, 243.6, 285.5]}], "localised_orbitals": [{"eV": -0.07, "spin": "down", "filling": 1.0, "share_on_the_near_atoms": 0.55, "largest_shares": {"H287": 0.09, "H286": 0.08, "N37": 0.05, "N68": 0.04}}, {"eV": 2.74, "spin": "up", "filling": 1.0, "share_on_the_near_atoms": 0.83, "largest_shares": {"Ga82": 0.14, "Ga79": 0.13, "H286": 0.1, "H287": 0.1}}, {"eV": 3.9, "spin": "down", "filling": 0.0, "share_on_the_near_atoms": 0.44, "largest_shares": {"Ga82": 0.07, "Ga79": 0.06, "H286": 0.05, "H287": 0.04}}, {"eV": 4.17, "spin": "up", "filling": 0.0, "share_on_the_near_atoms": 0.64, "largest_shares": {"H286": 0.09, "Ga82": 0.08, "H287": 0.07, "Ga49": 0.06}}, {"eV": 4.25, "spin": "down", "filling": 0.0, "share_on_the_near_atoms": 0.46, "largest_shares": {"Ga82": 0.06, "Ga79": 0.06, "H286": 0.05, "H287": 0.05}}], "included_correction_for_periodic_images_eV": 0.0}, {"charge": "−1", "net_spin_moment_mu_B": 0, "atoms": [{"atom": "H286", "bonds_angstrom": {"Ga79": 1.616, "Ga78": 1.728}, "bond_angles_degrees": [168.4]}, {"atom": "H287", "bonds_angstrom": {"Ga78": 1.625, "Ga82": 1.685}, "bond_angles_degrees": [156.7], "iao_charge": -0.18}, {"atom": "Ga82", "bonds_angstrom": {"H287": 1.685, "N68": 1.991, "N69": 1.992, "N97": 2.072, "Ga49": 2.71}, "iao_charge": 0.58, "iao_charge_in_the_clean_stack": 0.86}, {"atom": "Ga78", "bonds_angstrom": {"H287": 1.625, "H286": 1.728, "N73": 1.962, "N93": 1.972, "N63": 1.991}, "iao_charge": 0.72, "iao_charge_in_the_clean_stack": 0.85}, {"atom": "Ga79", "bonds_angstrom": {"H286": 1.616, "N74": 1.949, "N65": 1.956, "N94": 1.977}, "bond_angles_degrees": [88.2, 92.9, 107.8, 110.1, 111.2, 144.0], "iao_charge": 0.7, "iao_charge_in_the_clean_stack": 0.86}, {"atom": "Ga49", "bonds_angstrom": {"N37": 1.991, "N34": 2.009, "N33": 2.061, "Ga82": 2.71}, "bond_angles_degrees": [81.2, 100.8, 104.1, 108.9, 122.8, 131.8], "iao_charge": 0.5, "iao_charge_in_the_clean_stack": 0.86}], "distances_across_the_defect_angstrom": {"Ga82–Ga49": 2.71, "Ga79–Ga49": 3.06, "Ga82–Ga79": 3.18, "Ga82–Ga78": 3.24, "Ga78–Ga79": 3.33, "Ga78–Ga49": 3.37}, "new_bonds_angstrom": {"Ga49–Ga82": 2.71, "Ga78–H286": 1.73, "Ga78–H287": 1.63, "Ga79–H286": 1.62, "Ga82–H287": 1.68}, "largest_move_of_a_host_atom_angstrom": {"within 5 Å": 0.26, "beyond": 0.07}, "localised_orbitals": [{"eV": 0.74, "spin": "both", "filling": 1.0, "share_on_the_near_atoms": 0.77, "largest_shares": {"H287": 0.17, "H286": 0.13, "N63": 0.08, "N68": 0.08}}, {"eV": 1.94, "spin": "both", "filling": 1.0, "share_on_the_near_atoms": 0.73, "largest_shares": {"Ga49": 0.23, "Ga82": 0.12, "H286": 0.07, "N37": 0.07}}], "included_correction_for_periodic_images_eV": 0.1}], "hydrogen's_vibrations_in_r²SCAN": {"charge": "+1", "harmonic_modes_of_its_H_with_all_other_atoms_held_per_cm": [580, 742, 828, 1296, 1588, 1617], "their_zero_point_energy_eV": {"H": 0.412, "D": 0.292}}, "higher_forms_with_the_passivant": {"charge +3": {"HSE06": [{"eV_higher": 0.04, "net_spin_moment_mu_B": 0, "new_bonds_angstrom": {"Ga82–H287": 1.85, "N97–H286": 1.01, "Ga114–H286": 1.91}, "broken_bonds_angstrom": {"N97–Ga114": 2.76}}], "r²SCAN": [{"eV_higher": 0.1, "net_spin_moment_mu_B": 0, "new_bonds_angstrom": {"Ga19–H286": 1.92, "N34–H286": 1.02, "Ga49–H287": 1.84}, "broken_bonds_angstrom": {"Ga19–N34": 2.87}}, {"eV_higher": 0.19, "net_spin_moment_mu_B": 0, "new_bonds_angstrom": {"N63–H287": 1.03}, "broken_bonds_angstrom": {"N63–Ga77": 2.48}}, {"eV_higher": 0.32, "net_spin_moment_mu_B": 0, "new_bonds_angstrom": {"N34–H286": 1.03, "Ga50–H286": 1.89, "Al178–O217": 2.26}}, {"eV_higher": 0.68, "net_spin_moment_mu_B": 0, "new_bonds_angstrom": {"N33–H286": 1.02, "Ga49–Ga79": 2.74, "N94–H287": 1.02, "Ga119–H287": 1.89, "O172–Al223": 2.14, "Al178–O217": 2.19, "Al226–O260": 2.08}, "broken_bonds_angstrom": {"Ga18–N33": 2.95, "N94–Ga119": 2.76, "Al182–O239": 2.63}}, {"eV_higher": 1.29, "net_spin_moment_mu_B": 0, "new_bonds_angstrom": {"N34–H287": 1.02, "Ga50–H287": 1.85, "N97–H286": 1.02, "Ga114–H286": 1.9}, "broken_bonds_angstrom": {"N34–Ga50": 2.56, "N97–Ga114": 2.78}}, {"eV_higher": 1.44, "net_spin_moment_mu_B": 0, "new_bonds_angstrom": {"N33–H287": 1.03, "N74–H286": 1.02, "Ga79–Ga82": 2.85, "Ga90–H286": 1.91, "Al178–O217": 2.27}, "broken_bonds_angstrom": {"N74–Ga90": 2.79}}, {"eV_higher": 1.48, "net_spin_moment_mu_B": 0, "new_bonds_angstrom": {"N34–H286": 1.02, "Ga50–H286": 1.86, "N74–H287": 1.02, "Ga90–H287": 1.92, "Al178–O217": 2.27}, "broken_bonds_angstrom": {"N34–Ga50": 2.55, "N74–Ga90": 2.78}}]}, "charge +2": {"r²SCAN": [{"eV_higher": 0.4, "net_spin_moment_mu_B": 1, "new_bonds_angstrom": {"Ga49–H287": 1.77, "Ga82–H287": 1.7, "N97–H286": 1.02, "Ga114–H286": 1.92}, "broken_bonds_angstrom": {"N97–Ga114": 2.75}}, {"eV_higher": 0.66, "net_spin_moment_mu_B": 1, "new_bonds_angstrom": {"Ga49–Ga82": 2.56, "N63–H287": 1.01, "Ga78–Ga79": 2.55, "N97–H286": 1.01}, "broken_bonds_angstrom": {"N63–Ga78": 2.98, "Ga82–N97": 2.98}}, {"eV_higher": 0.72, "net_spin_moment_mu_B": 1, "new_bonds_angstrom": {"N33–H286": 1.02, "N34–H287": 1.02, "Ga49–Ga78": 2.66, "Ga49–Ga82": 2.41, "Al178–O217": 2.27}, "broken_bonds_angstrom": {"N33–Ga49": 2.91, "N34–Ga49": 2.91}}, {"eV_higher": 1.19, "net_spin_moment_mu_B": 1, "new_bonds_angstrom": {"N63–H286": 1.04, "N65–H287": 1.01, "Ga78–Ga79": 2.46}, "broken_bonds_angstrom": {"N65–Ga79": 2.96}}, {"eV_higher": 1.3, "net_spin_moment_mu_B": 1, "new_bonds_angstrom": {"N33–H287": 1.02, "Ga48–H287": 1.86, "N65–H286": 1.01, "Ga78–Ga79": 2.5}, "broken_bonds_angstrom": {"N33–Ga48": 2.56, "N65–Ga79": 2.96}}]}, "charge +1": {"r²SCAN": [{"eV_higher": 0.08, "net_spin_moment_mu_B": 0, "new_bonds_angstrom": {"Ga49–H286": 1.71, "Ga78–H286": 1.71, "Ga79–H287": 1.7, "Ga82–H287": 1.7}}, {"eV_higher": 1.18, "net_spin_moment_mu_B": 0, "new_bonds_angstrom": {"Ga49–Ga82": 2.4, "Ga78–H287": 1.68, "Ga79–H287": 1.71, "N97–H286": 1.02}, "broken_bonds_angstrom": {"Ga82–N97": 3.02}}, {"eV_higher": 2.21, "net_spin_moment_mu_B": 0, "new_bonds_angstrom": {"Ga49–Ga82": 2.41, "N65–H287": 1.01, "Ga78–Ga79": 2.39, "N97–H286": 1.01}, "broken_bonds_angstrom": {"N65–Ga79": 3.04, "Ga82–N97": 3.01}}, {"eV_higher": 2.62, "net_spin_moment_mu_B": 0, "new_bonds_angstrom": {"N33–H287": 1.01, "Ga49–Ga82": 2.5, "N63–H286": 1.02, "Ga78–Ga79": 2.44}, "broken_bonds_angstrom": {"N33–Ga49": 2.92, "N63–Ga78": 3.05}}, {"eV_higher": 2.84, "net_spin_moment_mu_B": 0, "new_bonds_angstrom": {"N63–H287": 1.03, "N65–H286": 1.01, "Ga78–Ga79": 2.29, "Ga78–H287": 1.91, "Ga79–Ga82": 2.86, "Ga79–H286": 1.93}, "broken_bonds_angstrom": {"N63–Ga78": 2.71, "N65–Ga79": 2.92}}, {"eV_higher": 3.59, "net_spin_moment_mu_B": 0, "new_bonds_angstrom": {"N33–H286": 1.01, "N34–H287": 1.02, "Ga49–Ga82": 2.43, "Ga59–H287": 1.93, "Ga78–Ga79": 2.69}, "broken_bonds_angstrom": {"N33–Ga49": 2.97, "N34–Ga59": 2.77}}]}, "charge 0": {"r²SCAN": [{"eV_higher": 0.04, "net_spin_moment_mu_B": 1, "new_bonds_angstrom": {"Ga49–H286": 1.65, "Ga78–H287": 1.67, "Ga79–H286": 1.73, "Ga82–H287": 1.66}}, {"eV_higher": 0.81, "net_spin_moment_mu_B": 1, "new_bonds_angstrom": {"Ga49–Ga78": 2.47, "Ga78–H287": 1.92, "Ga79–H286": 1.65, "Ga82–H286": 1.66, "N93–H287": 1.05}, "broken_bonds_angstrom": {"Ga78–N93": 2.97}}, {"eV_higher": 0.97, "net_spin_moment_mu_B": 1, "new_bonds_angstrom": {"Ga49–Ga82": 2.44, "Ga78–H287": 1.62, "Ga79–H287": 1.7, "Ga82–H286": 1.89, "N97–H286": 1.04}, "broken_bonds_angstrom": {"Ga82–N97": 2.92}}, {"eV_higher": 1.46, "net_spin_moment_mu_B": 1, "new_bonds_angstrom": {"N34–H286": 1.01, "Ga49–Ga79": 2.56, "Ga49–H286": 1.92, "Ga49–H287": 1.8, "Ga78–H287": 1.71, "Ga82–H287": 1.84}, "broken_bonds_angstrom": {"N34–Ga49": 2.8}}]}, "charge −1": {"HSE06": [{"eV_higher": 0.13, "net_spin_moment_mu_B": 0, "new_bonds_angstrom": {"Ga49–H286": 1.59, "Ga78–H287": 1.57, "Ga79–Ga82": 2.69, "Ga79–H287": 1.72}}], "r²SCAN": [{"eV_higher": 0.07, "net_spin_moment_mu_B": 0, "new_bonds_angstrom": {"Ga49–Ga82": 2.76, "Ga78–H287": 1.61, "Ga79–H286": 1.63, "Ga79–H287": 1.7, "Ga82–H286": 1.65}}, {"eV_higher": 0.14, "net_spin_moment_mu_B": 0, "new_bonds_angstrom": {"Ga49–H286": 1.59, "Ga78–H287": 1.58, "Ga79–Ga82": 2.68, "Ga79–H287": 1.7}}, {"eV_higher": 0.17, "net_spin_moment_mu_B": 0, "new_bonds_angstrom": {"Ga49–H286": 1.6, "Ga78–Ga82": 2.68, "Ga78–H287": 1.7, "Ga79–H287": 1.59}}]}}, "charges_tried_and_not_held_with_the_passivant": {"r²SCAN": {"−2": "an electron lay in the stack's own empty states, wholly or in part"}}, "run_times": ["r²SCAN relaxation in our DFT code, 59 runs (284 to 286 atoms): 75 to 870 s each on 16 vCPUs (AMD EPYC, AMD EPYC 9755, AMD EPYC 9R45, Intel Xeon, Intel Xeon 6975P-C).", "search of the defect's forms with the learned potential PET-MAD, 6 runs (284 to 286 atoms): 301 to 578 s each on 16 vCPUs (AMD EPYC, Intel Xeon).", "r²SCAN single point with a search for lower states in our DFT code, 9 runs (284 to 286 atoms): 141 to 674 s each on 16 vCPUs (AMD EPYC, AMD EPYC 9755, Intel Xeon).", "r²SCAN rough single points on the proposed forms in our DFT code, 17 runs (284 to 286 atoms): 37 to 297 s each on 16 vCPUs (AMD EPYC, AMD EPYC 9755, Intel Xeon, Intel Xeon 6975P-C).", "relaxations with a learned potential, and not DFT, 27 runs (284 to 286 atoms): 4 to 22 s each on one shared H100.", "HSE06 relaxation in our DFT code, 4 runs (285 to 286 atoms): 310 to 690 s each on 16 vCPUs (AMD EPYC, Intel Xeon).", "HSE06 single point with a search for lower states in our DFT code, 4 runs (285 to 286 atoms): 611 to 1,440 s each on 32 vCPUs (AMD EPYC, Intel Xeon).", "HSE06 relaxation in our DFT code, 14 runs (284 to 286 atoms): 15 to 70 s each on one H100.", "HSE06 single point with a search for lower states in our DFT code, 10 runs (284 to 286 atoms): 39 to 49 s each on one H100.", "HISS single point with a search for lower states in our DFT code, 10 runs (284 to 286 atoms): 54 to 95 s each on one H100.", "HISS single point with a search for lower states in our DFT code (285 atoms): 607 s on 32 vCPUs (AMD EPYC).", "TASK single point with a search for lower states in our DFT code, 10 runs (284 to 286 atoms): 13 to 30 s each on one H100.", "TASK single point with a search for lower states in our DFT code (285 atoms): 132 s on 16 vCPUs (AMD EPYC).", "r²SCAN relaxation in our DFT code, 55 runs (285 to 286 atoms): 11 to 45 s each on one H100.", "r²SCAN single point with a search for lower states in our DFT code, 5 runs (286 atoms): 13 to 23 s each on one H100.", "r²SCAN displacements of hydrogen in our DFT code (286 atoms): 725 s on 16 vCPUs (AMD EPYC 9755).", "HSE06 relaxation in our DFT code (286 atoms): 382 s on 32 vCPUs (AMD EPYC)."]}